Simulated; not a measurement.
{"formula": "BaCoGa4", "space_group": "Pmma", "property": "relaxed structure and formation energy", "method": {"name": "r²SCAN", "program": "dft", "known_error": "On magnetic metals in our tests, it missed measured formation enthalpies by 0.08 eV per atom and volumes by 2% on average. Its competing phases and elements may have used any of our builds. Put on one zero, their energies agreed within 0.13 meV per atom in nine of ten, but about one magnetic run in fifty ended in another state."}, "notes": ["A learned potential took the relaxation's first steps, and DFT finished it. No distortion of lower symmetry was looked for, except any that an order of spins or orbitals brings, so the crystal may be unstable against one.", "The hull is built from a list of measured and predicted phases of these elements, in the same method. Most of those were relaxed by a learned potential and then loosely by DFT, which in a few left the potential's cell as it was.", "In our tests the cohesive energies of 22 transition metals missed by 0.4 eV per atom on average, and a compound carries its elements' errors in proportion.", "The states at the Fermi level are averaged over about 0.1 eV.", "A label such as Ga1 counts that element's sites, in the structure's order.", "The formation energy is relative to bcc Ba, ferromagnetic fcc Co (lower in r²SCAN than its usual form) and α-Ga.", "Our list of phases has no other structure of this formula, so none was compared.", "r²SCAN puts the magnetic metals Cr, Fe and Co too low in energy beside many of their compounds, so one that has been made can seem unstable, most of all where that element is among its competing phases. In our tests, the formation energies of CoSb, Co₂P, Zr₂Co, HfCo₂, FeGe, FeSi and Cr₃Si lay about 0.1 to 0.2 eV per atom above measured ones, but those of Pt's alloys with Cr or Fe (CrPt₃, FePt, FePt₃ and Fe₃Pt) lay about as far below."], "caution": "Some of these results are doubtful; see the notes after them.", "structure": {"cell": {"a": 7.735, "b": 4.011, "c": 7.774}, "sites": [["Ba", "2e", 0.25, 0, 0.4026], ["Co", "2e", 0.25, 0, 0.8435], ["Ga", "2a", 0, 0, 0], ["Ga", "2f", 0.25, 0.5, 0.059], ["Ga", "4j", 0.0765, 0.5, 0.7486]], "relaxed_in": "r²SCAN", "before_relaxation": {"source": "a calculated one from the Alexandria database", "space_group": "Pmma", "cell": {"a": 7.82, "b": 4.056, "c": 7.806}, "sites": [["Ba", "2e", 0.25, 0, 0.3995], ["Co", "2e", 0.25, 0, 0.8413], ["Ga", "2a", 0, 0, 0], ["Ga", "2f", 0.25, 0.5, 0.0568], ["Ga", "4j", 0.0758, 0.5, 0.7414]]}}, "values": {"formation_energy_eV_per_atom": -0.343, "energy_above_hull_meV_per_atom": 81, "cohesive_energy_eV_per_atom": 3.36, "band_gap_eV": 0.0, "states_at_fermi_level_per_eV_per_atom": 0.41, "unenhanced_sommerfeld_coefficient_mJ_per_K2_per_mol_of_atoms": 0.96, "density_g_per_cm3": 6.54, "volume_Å3_per_atom": 20.1, "magnetic_order": "antiferromagnetic", "kind_of_order_is_decided_in_this_method": false, "net_moment_μB_per_formula_unit": 0.0, "dimensions_of_bonding": 3, "is_polar": false, "nearest_neighbours_Å": {"Co–Ga": 2.28, "Ba–Ga": 3.34}, "neighbours": {"Ba": "12 Ga at 3.34 to 3.68 Å, 1 Co at 3.43 Å and 4 Ba (2 at 4.01 and 2 at 4.15 Å)", "Co": "8 Ga (2 at 2.28, 4 at 2.52 and 2 at 2.61 Å) and 1 Ba at 3.43 Å", "Ga1": "2 Co at 2.28 Å (180° apart), 8 Ga (4 at 2.82 and 4 at 2.86 Å) and 2 Ba at 3.68 Å", "Ga2": "2 Co at 2.61 Å, 8 Ga (2 at 2.76, 4 at 2.82 and 2 at 2.94 Å) and 2 Ba at 3.34 Å", "Ga3": "2 Co at 2.52 Å, 5 Ga at 2.68 to 2.94 Å and 4 Ba (2 at 3.43 and 2 at 3.61 Å)"}, "lowest_mixture_of_other_formulas": [{"formula": "BaGa4", "space_group": "I4/mmm", "share_of_atoms": 0.833, "formation_energy_eV_per_atom": -0.509, "structure_is_from": "the Materials Project"}, {"formula": "Co", "share_of_atoms": 0.167}], "energy_above_that_mixture_meV_per_atom": 81}, "notes_on_the_results": {"notes": ["The magnetic order is undecided, since the lowest states are too close to rank with confidence. Only some starts reach its moments, and DFT often gives such a metal moments that the real one lacks, so this one's may not be real."]}, "run_times": {"relaxation_and_ground_state": ["The learned potential PET-OMat, first guess at the structure, which DFT may not use (12 atoms): 7 s on 4 vCPUs (AMD EPYC).", "r²SCAN single point, 9 runs (12 atoms): from 16 s (54 k-points, spin-polarised) to 67 s (160 k-points, spin-polarised, light settings) on 4 vCPUs (AMD EPYC), summing to 5.1 min.", "r²SCAN single point, 11 runs: from 12 s (12 atoms, 400 k-points) to 42 s (24 atoms, 200 k-points, spin-polarised) on 16 vCPUs (AMD EPYC), summing to 4.0 min.", "r²SCAN relaxation, 5 runs: from 10 s (12 atoms, 160 k-points, 5 steps) to 71 s (24 atoms, 200 k-points, spin-polarised, 5 steps) on 16 vCPUs (AMD EPYC), summing to 2.3 min.", "r²SCAN single point with band energies (24 atoms, 200 k-points, bands at 114 k-points, spin-polarised): 2.1 min on 16 vCPUs (AMD EPYC).", "Together these used 2.6 vCPU-hours."]}}